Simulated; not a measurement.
{"formula": "Cs2CdSn", "space_group": "Cmcm", "property": "electric field gradients and quadrupole couplings", "method": {"name": "r²SCAN", "program": "dft", "known_error": "In our tests on 74 crystals, 83 quadrupole couplings of various elements lay typically 10% from the measured ones, and within 25% four times in five, though small ones can be far off."}, "notes": ["The gradients are for atoms at rest. Vzz is the tensor's principal value of largest size. A coupling is the size of eQVzz/h, for the isotope's tabulated quadrupole moment Q (Stone, IAEA, INDC(NDS)-0833, 2021).", "Spin–orbit coupling is left out, which can move the gradients at and beside Sn. In our tests it moved some heavy elements' by next to nothing, and Bi's in Bi₂Se₃ by over half."], "caution": "Some of these results are doubtful; see the notes after them.", "structure": {"cell": {"a": 12.085, "b": 8.813, "c": 7.034}, "sites": [["Cs", "8g", 0.1674, 0.3516, 0.25], ["Cd", "4a", 0, 0, 0], ["Sn", "4c", 0, 0.757, 0.25]], "relaxed_in": "r²SCAN", "starting_structure": "a calculated one from the Open Quantum Materials Database"}, "values": {"sites": {"Cs": {"Vzz_1e21_V_per_m2": -4.05, "asymmetry": 0.17, "isotope": "133Cs", "quadrupole_coupling_size_MHz": 0.336, "highest_NQR_line_MHz": 0.072}, "Cd": {"Vzz_1e21_V_per_m2": -24.8, "asymmetry": 0.31}, "Sn": {"Vzz_1e21_V_per_m2": -4.63, "asymmetry": 0.83}}}, "ground_state": {"method": "r²SCAN", "program": "dft", "energy_above_hull_meV_per_atom": 0, "magnetic_order": "none"}, "notes_on_the_results": {"notes": ["Where the asymmetry is near 1, Vzz's sign and axis say little.", "The remaining notes are on the crystal's structure and ground state.", "In r²SCAN, a gap as narrow as this crystal's is often half the real one, or less."]}, "run_times": {"this_property": ["r²SCAN single point with electric field gradients (8 atoms, 120 k-points): 31 s on 4 vCPUs (Intel Xeon)."]}}